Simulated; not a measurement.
{"step": "Ir(acac)(CO)2* → Ir(CH3C(O)CC(CH3)O)(CO)2* + H*", "covered_by": "acac*, 2 in the cell, or 1.2 a nm²", "abbreviations": {"acac": "acetylacetonate, C5H7O2"}, "face": "Ir(111)", "about": "Part of a network of reactions for the thermal atomic layer deposition of Ir on itself. The slab was cut from the crystal at rev-vdW-DF2's lattice (a = 3.859 Å), and is 11.1 Å thick, with its lowest 67% of atoms held. In rev-vdW-DF2's tests of this slab with Cl, CO and an adatom, a finer k-mesh than the energies' moved an energy of adsorption by up to 0.02 eV (1.0%), a wider cell (where the site was the same) by 0.05 eV (2.3%), and more held layers by 0.06 eV (2.9%), where the percentages are of those energies' mean size.", "method": "Plane-wave PAW DFT in our DFT code. rev-vdW-DF2 made the structures and vibrations, from starts that learned potentials proposed, and r²SCAN+rVV10, optB88-vdW and RPBE are single points on those structures. optB88-vdW is close kin to rev-vdW-DF2, so their agreement shows little. RPBE has no dispersion, so it binds large fragments too weakly, to the slab and to each other. A star marks what is adsorbed. Energies are electronic, with no zero-point energy unless they say so. PET-MAD ran with D3 dispersion. The slab is Ir150, with its lowest 100 atoms held, in a cell of 1.61 nm² by 30 Å, with a dipole correction. Its k-mesh is 2×2 shifted for structures and 3×3 shifted for energies, which are extrapolated from a Gaussian smearing of 0.2 eV. Each energy had a search for lower electronic states. rev-vdW-DF2's also tested for a magnet, and the other methods have spin only where it found one. In a bond or a structure the slab's atoms are marked (s) and the layer's (l), and z is from the slab's highest atom under the layer alone. Atoms count as bonded within 1.22 times the sum of their covalent radii plus 0.1 Å, and hollows of different stacking aren't told apart. Wavenumbers are with the slab held still, so by the reduced mass the stretch of a bond to one of its atoms is too low, by up to about half where that atom is much the lighter. The layer is held still too, so the stretch of a heavy atom's bond to one of its light atoms can be several times too low. The layer's copies are spectators, and whatever the equation names is added to them. Every structure has that same count, which stay whole on the slab but are arranged anew, and its energy is taken against the layer alone, as its own search arranged it, which needn't be the lowest way. What is added can squeeze the spectators into the rest of a small cell, which can cost more than on a wide face at this coverage. Only a metal atom that is added, bare or in a complex, may bond to spectators, and not if one of its ligands is their like. Any other bond to one counts as another species, and so as another step. Whether such a layer would form, or last at a process's temperature, isn't tested here. Each reactant and product is at its lowest found, in a cell of its own with the whole layer. But Ir(acac)(CO)2* was sought by landing the free molecule, so a lower form may lie behind a barrier. A path may pass through such a form, and the values still count from the given one.", "the_layer_alone_in_rev-vdW-DF2": {"copies_by_their_bonds": {"C to 1 Ir (×2); O to 1 Ir (×2)": 2}}, "search": "The learned potential PET-MAD began 18 scans and 40 guesses with the bonds half made, tried tops in 96 further arrangements of the spectators, and refined the lowest. DFT tried 3 of its lowest paths, and a lower one may exist. Moves between sites, of the spectators too, are taken to be faster than the step.", "known_errors": ["Against 15 barriers of small molecules on Ru, Rh, Ir and NiAl, derived from measurements (three are those of functionals that match molecular beams, one of them RPBE), the mean absolute error was 0.41 eV (46% of the mean size) in rev-vdW-DF2, 0.50 (55%) in r²SCAN+rVV10, 0.35 (39%) in optB88-vdW and 0.16 (18%) in RPBE. On average rev-vdW-DF2 put the 7 from the gas 0.56 eV (77%) too low, the 5 splittings on the surface 0.29 eV (31%) too low and the 3 recombinations 0.28 eV (22%) too high. In rev-vdW-DF2, 29 differences between them of over 0.2 eV (0.87 on average) were 58% off, and 86% had the right sign. So rev-vdW-DF2 missed our pass mark (0.2 eV and 25%, with differences under 50% off and 85% right in sign). RPBE met it. Trends between faces are barely tested. No measured case had a halogen, a precursor or a large ligand, or was on Mo or a silicide.", "In all 26 whole reactions that were checked against tabulated enthalpies (of metal halides, carbonyls and RuO₄), all four methods put the way from the gaseous precursor to the film too far uphill, by a mean 1.6 to 1.9 eV a molecule (47% to 57% of the mean size). Their spread doesn't show this error, and how it's shared among the steps is unknown.", "That check is of clean faces. Among spectators only two values were checked, water's binding among O on Ru and CO's barrier to burning among O on Rh (with 0.44 of a layer, against the measured 0.5), and the mean absolute error was 0.18 eV (20% of the mean size) in rev-vdW-DF2, 0.33 (37%) in r²SCAN+rVV10, 0.18 (21%) in optB88-vdW and 0.27 (30%) in RPBE. These are too few for a pass.", "A lower arrangement may exist. A fragment that is no step's reactant has seldom had such a start.", "Of 161 random states and tops on covered faces, a search twice as long from another seed found one lower by over 0.1 eV for 29 (18%), by 1.12 eV at most, and only a higher one for 25. It found one for 1 of the 2 that had none.", "In 14 random cases with no spin in the narrower cells, VASP's r²SCAN+rVV10 gave the saddles' heights over their two ends within 0.008 eV of this program's on average (1.0% of their mean size), and 0.04 eV at worst."], "outcome": "The top is a saddle that was converged on DFT's forces, with a negative curvature along its mode. DFT relaxations from its two sides gave the structures before and after it. Those could stop at 0.05 eV/Å, so either may be a shelf and no true minimum.", "top_above_the_reactants_eV": {"covered": {"rev-vdW-DF2": 0.81, "r²SCAN+rVV10": 0.78, "optB88-vdW": 1.02, "RPBE": 1.18, "range": "0.40 eV, 42% of their mean size (0.24 eV without RPBE)"}, "clean": {"rev-vdW-DF2": 1.02, "r²SCAN+rVV10": 0.99, "optB88-vdW": 1.22, "RPBE": 1.53}}, "top_above_the_free_molecule_eV": {"covered": {"rev-vdW-DF2": -1.94, "r²SCAN+rVV10": -2.54, "optB88-vdW": -1.84, "RPBE": 0.85, "range": "3.39 eV, 189% of their mean size (0.70 eV without RPBE)", "signs": "differ, but only by RPBE's"}, "clean": {"rev-vdW-DF2": -1.97, "r²SCAN+rVV10": -2.58, "optB88-vdW": -1.78, "RPBE": 0.57}}, "rise_of_the_top_from_the_clean_face_eV": {"rev-vdW-DF2": 0.03, "r²SCAN+rVV10": 0.03, "optB88-vdW": -0.06, "RPBE": 0.28, "range": "0.34 eV, of values near zero (0.09 eV without RPBE)", "signs": "differ, but only by RPBE's"}, "entrance": "PET-MAD pressed the molecule through the layer onto the slab and lifted it off in several ways, and DFT relaxed only the highest point of the lowest one or two, with the height of its centre held and springs that keep its bonds from stretching far, which can raise it. A point whose layer then moved by over 0.8 Å is passed over, so the easiest way in may be lower. It lay 4.1 Å from the slab, and at -0.38 eV against the free molecule in rev-vdW-DF2. So no clear barrier over the gas was seen, but the potential may hide one further in. The layer moved by up to 0.7 Å in that relaxation, so a point further in may lie higher.", "rates": {"about": "By transition-state theory, at kT/h over the highest in free energy of the top and the two sides, with no tunnelling, diffusion or count of equivalent paths. Where two fragments meet, a constant is per site, and is to be multiplied by both coverages. The adsorbate's atoms vibrate harmonically on a rigid slab, with imaginary modes and those under 50 cm⁻¹ raised to that, which understates the entropy of what is loosely bound. They leave out the layer's own vibrations and the entropy of its arrangements. The products apart have no energy here, so no rise to them is counted.", "°C": [200, 300, 400], "forward": {"rev-vdW-DF2_zero_point_change_to_the_top_eV": -0.18, "rev-vdW-DF2_prefactor_over_the_top_at_300_°C_per_s": "8.5e+11", "log10_rate_constant_per_s": {"rev-vdW-DF2": [5.2, 6.4, 7.3], "r²SCAN+rVV10": [5.5, 6.7, 7.5], "optB88-vdW": [2.9, 4.5, 5.7], "RPBE": [1.2, 3.1, 4.5], "range": [4.3, 3.6, 3.0], "range_without_RPBE": [2.6, 2.2, 1.8]}}, "from_the_gas": {"about": "Of an ideal gas that is trapped at every collision, and then either leaves or takes this step, on 15 sites a nm². It assumes a free way to where the path begins, which may be a ready hole in the layer, so the real chance may be orders of magnitude lower.", "collisions_per_site_and_s_at_10_Pa": [4300.0, 3900.0, 3600.0], "log10_chance_per_collision_if_the_way_in_is_free": {"rev-vdW-DF2": [0.0, 0.0, 0.0], "r²SCAN+rVV10": [0.0, 0.0, 0.0], "optB88-vdW": [0.0, 0.0, 0.0], "RPBE": [-14.7, -13.3, -12.3], "range": [14.7, 13.3, 12.3], "range_without_RPBE": [0.0, 0.0, 0.0]}}}, "in_rev-vdW-DF2": {"apart": {"Ir(acac)(CO)2*": "Ir to 3 Ir; C to 1 Ir (×2)"}, "along_the_path": {"before": {"eV_against_the_top_on_the_structures_mesh": -0.13, "parting_C8–H9_Å": 1.16, "bonded": "Ir to 3 Ir; C to 1 Ir (×2); C to 2 Ir; H to 1 Ir"}, "top": {"eV_against_the_top_on_the_structures_mesh": 0.0, "parting_C8–H9_Å": 1.46, "bonded": "Ir to 3 Ir; C to 1 Ir (×2); C to 2 Ir; H to 1 Ir"}, "after": {"eV_against_the_top_on_the_structures_mesh": -0.55, "parting_C8–H9_Å": 2.79, "bonded": "Ir to 3 Ir; C to 1 Ir (×2); C to 2 Ir; H to 2 Ir"}}, "at_the_top": {"bonds_to_the_slab_Å": {"Ir1–Ir(s)": [2.57, 2.69, 2.72], "C6–Ir(s)": [2.19], "C8–Ir(s)": [2.14, 2.18], "H9–Ir(s)": [1.66], "C16–Ir(s)": [1.97]}, "own_bonds_Å": {"C2–C6": 1.52, "Ir1–O7": 2.04, "C6–O7": 1.35, "C6–C8": 1.54, "C8–C10": 1.5, "C10–C11": 1.49, "Ir1–O15": 2.34, "C10–O15": 1.25, "Ir1–C16": 2.07, "C16–O17": 1.19, "Ir1–C18": 1.86, "C18–O19": 1.16}, "bader_charge_e": -0.34, "bader_charges_e": {"Ir1": 0.74, "C2": 0.02, "C6": 0.54, "O7": -0.98, "C8": -0.22, "C10": 0.87, "C11": -0.01, "O15": -1.06, "C16": 0.8, "O17": -1.1, "C18": 0.97, "O19": -1.11}, "work_function_eV": {"the_layer_alone": 4.45, "with_it": 4.42}, "wavenumbers_cm-1": "687i 52 73 79 88 95 101 134 141 152 169 200 216 226 243 251 268 279 347 384 424 448 458 473 486 506 538 540 583 620 651 664 790 866 929 959 982 1004 1097 1140 1192 1322 1331 1393 1396 1408 1417 1530 1777 1976 1978 2890 2929 2954 2977 3005 3053", "to_the_nearest_spectators_Å": ["H13–O(l) 2.18", "O19–H(l) 2.76"], "structure_Å": "Ir1 0.00 0.00 2.12; C2 0.93 4.03 2.90; H3 -0.04 4.53 2.97; H4 1.27 3.77 3.92; H5 1.65 4.72 2.44; C6 0.78 2.74 2.09; O7 -0.14 1.96 2.69; C8 2.07 1.99 1.71; H9 3.06 3.07 1.69; C10 2.63 1.23 2.88; C11 3.91 1.64 3.54; H12 3.82 2.69 3.88; H13 4.75 1.63 2.82; H14 4.12 0.99 4.39; O15 1.94 0.31 3.39; C16 0.59 -1.98 2.07; O17 0.94 -2.74 2.91; C18 -1.45 -0.44 3.20; O19 -2.39 -0.72 3.81; Ir(s) 0.30 -1.78 0.13; Ir(s) -1.12 0.61 -0.11; Ir(s) 1.66 0.67 0.08; Ir(s) 0.26 3.04 -0.02; Ir(s) 3.05 2.99 0.04; O(l) 6.35 2.77 1.88; H(l) -4.30 -2.66 4.27"}}, "run_times": ["a search for a fragment's layers with the learned potential PET-MAD (276 atoms): 7,503 s on 16 vCPUs (AMD EPYC).", "anneals by molecular dynamics, and relaxations with a learned potential, and not DFT (178 atoms): 108 s on one shared H100.", "relaxations with a learned potential, and not DFT (178 atoms): 2 s on one shared H100.", "rev-vdW-DF2 relaxation of a slab in our DFT code, 4 runs (178 atoms): 432 to 754 s each on 16 vCPUs (AMD EPYC).", "a run of our DFT code that needed more memory, 3 runs (178 to 197 atoms): 257 to 428 s each on 16 vCPUs (AMD EPYC).", "rev-vdW-DF2 single point on a slab in our DFT code, with a search for lower electronic states, 3 runs (178 to 197 atoms): 866 to 2,367 s each on 32 vCPUs (AMD EPYC, Intel Xeon).", "a search for a fragment's poses with the learned potential PET-MAD (169 atoms): 3,458 s on 16 vCPUs (AMD EPYC).", "a search for a step's saddles with the learned potential PET-MAD, 2 runs (169 to 197 atoms): 1,026 to 4,365 s each on 16 vCPUs (AMD EPYC, Intel Xeon).", "a search for a fragment's poses among spectators with the learned potential PET-MAD (197 atoms): 3,902 s on 16 vCPUs (Intel Xeon).", "rev-vdW-DF2 search for a saddle and its ends in our DFT code, with the learned potential PET-MAD choosing the steps (197 atoms): 7,384 s on 16 vCPUs (Intel Xeon).", "r²SCAN+rVV10 single point on a slab in our DFT code, with a search for lower electronic states, 2 runs (178 to 197 atoms): 984 to 1,526 s each on 16 vCPUs (Intel Xeon).", "optB88-vdW single point on a slab in our DFT code, with a search for lower electronic states, 2 runs (178 to 197 atoms): 288 to 501 s each on 16 vCPUs (AMD EPYC, Intel Xeon).", "RPBE single point on a slab in our DFT code, with a search for lower electronic states, 2 runs (178 to 197 atoms): 330 to 418 s each on 16 vCPUs (AMD EPYC).", "rev-vdW-DF2 single point on a slab in our DFT code, with a search for lower electronic states (178 atoms): 392 s on 16 vCPUs (Intel Xeon).", "rev-vdW-DF2 force constants of an adsorbate by finite differences in our DFT code, 4 runs (197 atoms): 1,287 to 3,890 s each on 16 vCPUs (AMD EPYC, Intel Xeon)."]}